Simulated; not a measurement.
{"series": "Responses to fields and strains: Fluorite oxides with 4 Y on cation sites and 2 W on cation sites, in a cell of 32 formula units, stress-free", "what_changes": "the host", "about": "These values are gathered from the members' own records, and the series may have further members that aren't given here. A pair of members is compared in the methods that have both. The methods disagree on it if two put it in opposite orders, each by more than any stated margin, and it's otherwise too close to tell if one is within that margin. Signs are counted likewise. A percentage is null where the mean size is within the margin. Agreement between methods doesn't show that they're right.", "quantities": [{"quantity": "the polar phase's mean static permittivity", "methods_and_checks": ["DFT, for one domain at 0 K, from structures that the learned potential PET-MAD proposed. Each functional has its own relaxations. Against measurements, the static permittivity of stress-free cells in r²SCAN+rVV10 had errors of −31 to +145% (8 values) in HfO2 and its alloys and −11 to +27% (6 values) in ZrO2 and its alloys."], "members": [{"member": "Hf0.5Zr0.5O2", "r²SCAN+rVV10": 24.4, "r²SCAN": 25.4, "PBEsol": 25.8, "LDA": 24.2, "HSE06": 24.6}, {"member": "HfO2", "r²SCAN+rVV10": 22.6, "r²SCAN": 23.5, "PBEsol": 24.1, "LDA": 22.7, "HSE06": 22.8}, {"member": "ZrO2", "r²SCAN+rVV10": 26.2, "r²SCAN": 27.3, "PBEsol": 27.6, "LDA": 25.7, "HSE06": 26.4}], "agreement": {"margin": 0.3, "all methods": {"on_each_member's_sign": {"agree": 3, "disagree": 0}, "on_each_pair's_order": {"agree": 3, "disagree": 0}}, "r²SCAN against r²SCAN+rVV10": {"on_each_member's_sign": {"agree": 3, "disagree": 0}, "on_each_pair's_order": {"agree": 3, "disagree": 0}, "mean_difference": 1.0, "mean_absolute_difference_as_percent_of_the_mean_size": 4.1, "mean_absolute_difference_in_changes_between_members_as_percent_of_their_mean_size": 5.6}, "PBEsol against r²SCAN+rVV10": {"on_each_member's_sign": {"agree": 3, "disagree": 0}, "on_each_pair's_order": {"agree": 3, "disagree": 0}, "mean_difference": 1.43, "mean_absolute_difference_as_percent_of_the_mean_size": 5.9, "mean_absolute_difference_in_changes_between_members_as_percent_of_their_mean_size": 2.8}, "LDA against r²SCAN+rVV10": {"on_each_member's_sign": {"agree": 3, "disagree": 0}, "on_each_pair's_order": {"agree": 3, "disagree": 0}, "mean_difference": -0.2, "mean_absolute_difference_as_percent_of_the_mean_size": 1.1, "mean_absolute_difference_in_changes_between_members_as_percent_of_their_mean_size": 16.7}, "HSE06 against r²SCAN+rVV10": {"on_each_member's_sign": {"agree": 3, "disagree": 0}, "on_each_pair's_order": {"agree": 3, "disagree": 0}, "mean_difference": 0.2, "mean_absolute_difference_as_percent_of_the_mean_size": 0.8, "mean_absolute_difference_in_changes_between_members_as_percent_of_their_mean_size": 0.0}}}, {"quantity": "the polar phase's e33, in C/m²", "methods_and_checks": ["DFT, for one domain at 0 K, from structures that the learned potential PET-MAD proposed. Each functional has its own relaxations. Signs are for an axis along the polarisation, as counted from the fluorite structure. This quantity wasn't checked against measurements in HfO2 or ZrO2."], "members": [{"member": "Hf0.5Zr0.5O2", "r²SCAN+rVV10": -1.77, "r²SCAN": -1.68, "PBEsol": -1.65, "LDA": -1.82, "HSE06": -1.61}, {"member": "HfO2", "r²SCAN+rVV10": -1.65, "r²SCAN": -1.57, "PBEsol": -1.56, "LDA": -1.67, "HSE06": -1.57}, {"member": "ZrO2", "r²SCAN+rVV10": -1.88, "r²SCAN": -1.75, "PBEsol": -1.74, "LDA": -1.95, "HSE06": -1.66}], "agreement": {"margin": 0.015, "all methods": {"on_each_member's_sign": {"agree": 3, "disagree": 0}, "on_each_pair's_order": {"agree": 3, "disagree": 0}}, "r²SCAN against r²SCAN+rVV10": {"on_each_member's_sign": {"agree": 3, "disagree": 0}, "on_each_pair's_order": {"agree": 3, "disagree": 0}, "mean_difference": 0.1, "mean_absolute_difference_as_percent_of_the_mean_size": 5.7, "mean_absolute_difference_in_changes_between_members_as_percent_of_their_mean_size": 21.7}, "PBEsol against r²SCAN+rVV10": {"on_each_member's_sign": {"agree": 3, "disagree": 0}, "on_each_pair's_order": {"agree": 3, "disagree": 0}, "mean_difference": 0.117, "mean_absolute_difference_as_percent_of_the_mean_size": 6.6, "mean_absolute_difference_in_changes_between_members_as_percent_of_their_mean_size": 21.7}, "LDA against r²SCAN+rVV10": {"on_each_member's_sign": {"agree": 3, "disagree": 0}, "on_each_pair's_order": {"agree": 3, "disagree": 0}, "mean_difference": -0.0467, "mean_absolute_difference_as_percent_of_the_mean_size": 2.6, "mean_absolute_difference_in_changes_between_members_as_percent_of_their_mean_size": 21.7}, "HSE06 against r²SCAN+rVV10": {"on_each_member's_sign": {"agree": 3, "disagree": 0}, "on_each_pair's_order": {"agree": 3, "disagree": 0}, "mean_difference": 0.153, "mean_absolute_difference_as_percent_of_the_mean_size": 8.7, "mean_absolute_difference_in_changes_between_members_as_percent_of_their_mean_size": 60.9}}}, {"quantity": "the polar phase's d33 with its plane clamped, in pm/V", "methods_and_checks": ["DFT, for one domain at 0 K, from structures that the learned potential PET-MAD proposed. Each functional has its own relaxations. Signs are for an axis along the polarisation, as counted from the fluorite structure. This quantity wasn't checked against measurements in HfO2 or ZrO2."], "members": [{"member": "Hf0.5Zr0.5O2", "r²SCAN+rVV10": -5.07, "r²SCAN": -4.85, "PBEsol": -4.88, "LDA": -5.17, "HSE06": -4.52}, {"member": "HfO2", "r²SCAN+rVV10": -4.52, "r²SCAN": -4.33, "PBEsol": -4.45, "LDA": -4.57, "HSE06": -4.26}, {"member": "ZrO2", "r²SCAN+rVV10": -5.51, "r²SCAN": -5.11, "PBEsol": -5.24, "LDA": -5.66, "HSE06": -4.68}], "agreement": {"margin": 0.05, "all methods": {"on_each_member's_sign": {"agree": 3, "disagree": 0}, "on_each_pair's_order": {"agree": 3, "disagree": 0}}, "r²SCAN against r²SCAN+rVV10": {"on_each_member's_sign": {"agree": 3, "disagree": 0}, "on_each_pair's_order": {"agree": 3, "disagree": 0}, "mean_difference": 0.27, "mean_absolute_difference_as_percent_of_the_mean_size": 5.4, "mean_absolute_difference_in_changes_between_members_as_percent_of_their_mean_size": 21.2}, "PBEsol against r²SCAN+rVV10": {"on_each_member's_sign": {"agree": 3, "disagree": 0}, "on_each_pair's_order": {"agree": 3, "disagree": 0}, "mean_difference": 0.177, "mean_absolute_difference_as_percent_of_the_mean_size": 3.5, "mean_absolute_difference_in_changes_between_members_as_percent_of_their_mean_size": 20.2}, "LDA against r²SCAN+rVV10": {"on_each_member's_sign": {"agree": 3, "disagree": 0}, "on_each_pair's_order": {"agree": 3, "disagree": 0}, "mean_difference": -0.1, "mean_absolute_difference_as_percent_of_the_mean_size": 2.0, "mean_absolute_difference_in_changes_between_members_as_percent_of_their_mean_size": 10.1}, "HSE06 against r²SCAN+rVV10": {"on_each_member's_sign": {"agree": 3, "disagree": 0}, "on_each_pair's_order": {"agree": 3, "disagree": 0}, "mean_difference": 0.547, "mean_absolute_difference_as_percent_of_the_mean_size": 10.9, "mean_absolute_difference_in_changes_between_members_as_percent_of_their_mean_size": 57.6}}}, {"quantity": "the tetragonal phase's mean static permittivity", "methods_and_checks": ["DFT, for one domain at 0 K, from structures that the learned potential PET-MAD proposed. Each functional has its own relaxations. Against measurements, the static permittivity of stress-free cells in r²SCAN+rVV10 had errors of −31 to +145% (8 values) in HfO2 and its alloys and −11 to +27% (6 values) in ZrO2 and its alloys."], "members": [{"member": "Hf0.5Zr0.5O2", "note": "In every method the tetragonal cell has distorted with the cell's own period, and only 31 to 50% of the Hf and Zr that could have eight bonds keep them. That can halve its permittivity. The tetragonal phase's atoms moved further after its cell was relaxed, which leaves a stress of 1.2 GPa in LDA.", "r²SCAN+rVV10": 37.8, "r²SCAN": 38.3, "PBEsol": 40.9, "LDA": 31.7, "HSE06": 37.8}, {"member": "HfO2", "note": "In every method the tetragonal cell has distorted with the cell's own period, and only 35 to 38% of the Hf and Zr that could have eight bonds keep them. That can halve its permittivity.", "r²SCAN+rVV10": 28.4, "r²SCAN": 30.4, "PBEsol": 30.4, "LDA": 28.2, "HSE06": 29.0}, {"member": "ZrO2", "note": "In r²SCAN+rVV10, r²SCAN, PBEsol and HSE06 the tetragonal cell has distorted with the cell's own period, and only 58 to 69% of the Hf and Zr that could have eight bonds keep them. That can halve its permittivity.", "r²SCAN+rVV10": 35.5, "r²SCAN": 40.0, "PBEsol": 36.9, "LDA": 33.6, "HSE06": 38.4}], "agreement": {"margin": 0.3, "all methods": {"on_each_member's_sign": {"agree": 3, "disagree": 0}, "on_each_pair's_order": {"agree": 2, "disagree": 1}}, "r²SCAN against r²SCAN+rVV10": {"on_each_member's_sign": {"agree": 3, "disagree": 0}, "on_each_pair's_order": {"agree": 2, "disagree": 1}, "mean_difference": 2.33, "mean_absolute_difference_as_percent_of_the_mean_size": 6.9, "mean_absolute_difference_in_changes_between_members_as_percent_of_their_mean_size": 42.6}, "PBEsol against r²SCAN+rVV10": {"on_each_member's_sign": {"agree": 3, "disagree": 0}, "on_each_pair's_order": {"agree": 3, "disagree": 0}, "mean_difference": 2.17, "mean_absolute_difference_as_percent_of_the_mean_size": 6.4, "mean_absolute_difference_in_changes_between_members_as_percent_of_their_mean_size": 18.1}, "LDA against r²SCAN+rVV10": {"on_each_member's_sign": {"agree": 3, "disagree": 0}, "on_each_pair's_order": {"agree": 2, "disagree": 1}, "mean_difference": -2.73, "mean_absolute_difference_as_percent_of_the_mean_size": 8.1, "mean_absolute_difference_in_changes_between_members_as_percent_of_their_mean_size": 62.8}, "HSE06 against r²SCAN+rVV10": {"on_each_member's_sign": {"agree": 3, "disagree": 0}, "on_each_pair's_order": {"agree": 2, "disagree": 1}, "mean_difference": 1.17, "mean_absolute_difference_as_percent_of_the_mean_size": 3.4, "mean_absolute_difference_in_changes_between_members_as_percent_of_their_mean_size": 30.9}}}, {"quantity": "the monoclinic phase's mean static permittivity", "methods_and_checks": ["DFT, for one domain at 0 K, from structures that the learned potential PET-MAD proposed. Each functional has its own relaxations. Against measurements, the static permittivity of stress-free cells in r²SCAN+rVV10 had errors of −31 to +145% (8 values) in HfO2 and its alloys and −11 to +27% (6 values) in ZrO2 and its alloys."], "members": [{"member": "Hf0.5Zr0.5O2", "r²SCAN+rVV10": 19.6, "r²SCAN": 20.2, "PBEsol": 20.6, "LDA": 19.4, "HSE06": 19.5}, {"member": "HfO2", "r²SCAN+rVV10": 18.5, "r²SCAN": 19.1, "PBEsol": 19.6, "LDA": 18.5, "HSE06": 18.5}, {"member": "ZrO2", "r²SCAN+rVV10": 20.7, "r²SCAN": 21.3, "PBEsol": 21.7, "LDA": 20.3, "HSE06": 20.6}], "agreement": {"margin": 0.2, "all methods": {"on_each_member's_sign": {"agree": 3, "disagree": 0}, "on_each_pair's_order": {"agree": 3, "disagree": 0}}, "r²SCAN against r²SCAN+rVV10": {"on_each_member's_sign": {"agree": 3, "disagree": 0}, "on_each_pair's_order": {"agree": 3, "disagree": 0}, "mean_difference": 0.6, "mean_absolute_difference_as_percent_of_the_mean_size": 3.1, "mean_absolute_difference_in_changes_between_members_as_percent_of_their_mean_size": 0.0}, "PBEsol against r²SCAN+rVV10": {"on_each_member's_sign": {"agree": 3, "disagree": 0}, "on_each_pair's_order": {"agree": 3, "disagree": 0}, "mean_difference": 1.03, "mean_absolute_difference_as_percent_of_the_mean_size": 5.3, "mean_absolute_difference_in_changes_between_members_as_percent_of_their_mean_size": 4.5}, "LDA against r²SCAN+rVV10": {"on_each_member's_sign": {"agree": 3, "disagree": 0}, "on_each_pair's_order": {"agree": 3, "disagree": 0}, "mean_difference": -0.2, "mean_absolute_difference_as_percent_of_the_mean_size": 1.0, "mean_absolute_difference_in_changes_between_members_as_percent_of_their_mean_size": 18.2}, "HSE06 against r²SCAN+rVV10": {"on_each_member's_sign": {"agree": 3, "disagree": 0}, "on_each_pair's_order": {"agree": 3, "disagree": 0}, "mean_difference": -0.0667, "mean_absolute_difference_as_percent_of_the_mean_size": 0.3, "mean_absolute_difference_in_changes_between_members_as_percent_of_their_mean_size": 4.5}}}]}